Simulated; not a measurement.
{"material": "La4Rh3", "space_group": "I-43d (220)", "method": "Plane-wave PAW DFT in our DFT code, on a perfect, fully ordered crystal, which may really be disordered, or stable only at another pressure or temperature. The main method, r²SCAN, relaxed it at 0 K within its space group, and searched its primitive cell for a lower electronic or magnetic state. Its Fermi surface is in r²SCAN, PBEsol, LAK (the meta-GGA of Lebeda, Aschebrock and Kümmel), HSE06 and r²SCAN with spin–orbit coupling, all from that structure and any moments, with no further search. Spin–orbit coupling is left out unless it's named. The interpolated bands were cut into sheets at a row of energies, for a thermal mean at 295 K, and Chambers's formula was summed over the electrons' semiclassical orbits on them, without magnetic breakdown. Except in any section on phonons, the scattering isn't calculated. Every state is assumed to have either the same mean free path λ or the same relaxation time, whose size then cancels from the weak-field Hall coefficient. In r²SCAN, PBEsol, LAK, HSE06 and r²SCAN with spin–orbit coupling the sheets are the program's coarser ones, since the run with the usual ones failed. The Hall tensors for assumed scattering in r²SCAN, PBEsol, LAK, HSE06 and r²SCAN with spin–orbit coupling, at 295 K, and any bands' parts of them, come instead from further runs, in which our own code summed the weak-field limit of Chambers's formula over the sheets' triangles, with no orbits. Those sheets were cut at the usual accuracy.", "definitions": "The Hall tensor R is that of E = (R B) × J, and is negative for electrons. Its mean is a third of its trace. The Hall density is 1/|eR|, from that mean, and counts the carriers only for a single round pocket. ρλ is the resistivity times an equal path, and its mean is that of the mean conductivity. The Hall mobility is the size of the mean R over the mean resistivity, so in an anisotropic metal it mixes directions. It's left out where the anisotropy is extreme, or puts it above the mobility for every choice of axes. The ballistic conductance is per area of the named plane. x lies along a, y in the plane of a and b, and z at right angles to both.", "tests": "Our tests, as shares of a Hall tensor's largest component (or of 0.5e-10 m³/C, if that is more), for assumed scattering: in the main method, finer meshes and sheets moved about 4,000 metals' tensors at 0 K by a median 0.3%, about one in 100 by over 10%, and the worst by 56%. Our own sum over the triangles stands in for the orbits where the usual sheets failed, where ρλ differs over tenfold between directions, or where the tensors at 0 and 295 K lie very far apart. In PBEsol, VASP with BoltzTraP2 repeated 131 cells of up to 8 atoms within a median 2.5% for equal paths and 5% for equal times, though a tenth were over about 20% off, and the worst 73%. The finer settings moved the mean transverse magnetoresistance at 100 T nm by a median 0.3% of itself and up to 20%, where it's over 0.001%. HSE06's k-mesh is twice as coarse as the others', and neither it nor the phonons' meshes were tested.", "lab_check": "Our Hall coefficients missed their lab check, which was fixed beforehand for equal paths. In 15 nonmagnetic compounds at room temperature, two of them silicides and none an aluminide, the main method's differed from the measured ones by a median 59%, with one sign wrong, and 5 of 14 elements' signs were wrong too. For equal times the compounds' differed by 57%, with no sign wrong. With the phonons' own scattering they differed by 39%, with no sign wrong, in the 14 that gave a value. Most of the measurements are of films or were read off figures, and three doubtful ones were left out. Other studies of three of our worst misses, which we looked for only afterwards, differ from those used by up to tenfold and lie nearer to ours, so these figures may overstate our errors up to twofold.", "series": ["The La–Rh system: Hall coefficients", "Crystals in I-43d with 8 La and 6 X in the primitive cell: Hall coefficients"], "doubts": ["Some of these results are doubtful; see the notes after them."], "with_the_phonons'_scattering": "Its phonons weren't calculated, so its stability is unchecked too.", "Hall_coefficient_at_295_K_for_assumed_scattering_1e-10_m3_C": {"r²SCAN": {"equal_mean_free_paths": -1.25, "equal_relaxation_times": -1.22}, "PBEsol": {"equal_mean_free_paths": -1.81, "equal_relaxation_times": -1.22}, "LAK": {"equal_mean_free_paths": -1.8, "equal_relaxation_times": -1.77}, "HSE06": {"equal_mean_free_paths": -2.13, "equal_relaxation_times": -1.12}, "r²SCAN with spin–orbit coupling": {"equal_mean_free_paths": -0.909, "equal_relaxation_times": -0.091}}, "its_mean_for_equal_paths": {"sign": "All 5 methods with a value have it negative, though they share that assumption.", "range_across_methods_1e-10_m3_C": 1.22, "as_percent_of_their_mean_size": 77.0}, "from_that_mean": {"r²SCAN": {"sign": "as of electrons", "Hall_density_1e22_per_cm3": 5.0, "Hall_density_per_atom": 1.3, "Hall_mobility_for_each_nm_of_path_cm2_V_s": 0.495}, "PBEsol": {"sign": "as of electrons", "Hall_density_1e22_per_cm3": 3.44, "Hall_density_per_atom": 0.894, "Hall_mobility_for_each_nm_of_path_cm2_V_s": 0.736}, "LAK": {"sign": "as of electrons", "Hall_density_1e22_per_cm3": 3.48, "Hall_density_per_atom": 0.902, "Hall_mobility_for_each_nm_of_path_cm2_V_s": 0.679}, "HSE06": {"sign": "as of electrons", "Hall_density_1e22_per_cm3": 2.93, "Hall_density_per_atom": 0.761, "Hall_mobility_for_each_nm_of_path_cm2_V_s": 0.838}, "r²SCAN with spin–orbit coupling": {"sign": "as of electrons", "Hall_density_1e22_per_cm3": 6.86, "Hall_density_per_atom": 1.78, "Hall_mobility_for_each_nm_of_path_cm2_V_s": 0.349}}, "by_band_in_r²SCAN_for_equal_paths": {"about": "The bands near the Fermi level, upwards in energy, but for those with next to no part. Two that a screw axis sticks together on a face of the zone count as one.", "bands": [{"percent_of_the_conductivity": 0.1, "part_of_the_mean_Hall_coefficient_1e-10_m3_C": 0.094}, {"percent_of_the_conductivity": 0.7, "part_of_the_mean_Hall_coefficient_1e-10_m3_C": 0.795}, {"percent_of_the_conductivity": 46.0, "part_of_the_mean_Hall_coefficient_1e-10_m3_C": 1.99}, {"percent_of_the_conductivity": 52.2, "part_of_the_mean_Hall_coefficient_1e-10_m3_C": -3.41}, {"percent_of_the_conductivity": 0.6, "part_of_the_mean_Hall_coefficient_1e-10_m3_C": -0.393}, {"percent_of_the_conductivity": 0.4, "part_of_the_mean_Hall_coefficient_1e-10_m3_C": -0.325}]}, "magnetoresistance": {"about": "The rise of the resistivity in a field, in % and to no finer than 0.001, for equal paths. It depends only on the field times the path. A mean is over fields and currents along x, y and z. These values have no lab check.", "transverse_mean": {"r²SCAN": {"100 T nm": 2.9, "1000 T nm": 63.0}, "PBEsol": {"100 T nm": 2.7, "1000 T nm": 62.0}, "LAK": {"100 T nm": 2.6, "1000 T nm": 62.0}, "HSE06": {"100 T nm": 2.0, "1000 T nm": 58.0}, "r²SCAN with spin–orbit coupling": {"100 T nm": 2.7, "1000 T nm": 63.0}}, "longitudinal_mean": {"r²SCAN": {"100 T nm": 1.8, "1000 T nm": 18.0}, "PBEsol": {"100 T nm": 1.5, "1000 T nm": 15.0}, "LAK": {"100 T nm": 1.4, "1000 T nm": 14.0}, "HSE06": {"100 T nm": 1.0, "1000 T nm": 11.0}, "r²SCAN with spin–orbit coupling": {"100 T nm": 1.7, "1000 T nm": 18.0}}}, "Fermi_surface": {"r²SCAN": {"rho_lambda_1e-16_ohm_m2": 25.2, "mean_speed_1e5_m_s": 2.94, "ballistic_conductance_1e15_S_m2": {"(001)": 0.295, "(110)": 0.296, "(111)": 0.292}}, "PBEsol": {"rho_lambda_1e-16_ohm_m2": 24.7, "mean_speed_1e5_m_s": 2.92, "ballistic_conductance_1e15_S_m2": {"(001)": 0.301, "(110)": 0.304, "(111)": 0.298}}, "LAK": {"rho_lambda_1e-16_ohm_m2": 26.5, "mean_speed_1e5_m_s": 2.84, "ballistic_conductance_1e15_S_m2": {"(001)": 0.28, "(110)": 0.283, "(111)": 0.277}}, "HSE06": {"rho_lambda_1e-16_ohm_m2": 25.4, "mean_speed_1e5_m_s": 3.45, "ballistic_conductance_1e15_S_m2": {"(001)": 0.293, "(110)": 0.295, "(111)": 0.287}}, "r²SCAN with spin–orbit coupling": {"rho_lambda_1e-16_ohm_m2": 26.0, "mean_speed_1e5_m_s": 2.79, "ballistic_conductance_1e15_S_m2": {"(001)": 0.286, "(110)": 0.287, "(111)": 0.282}}}, "at_0_K": {"Hall_coefficient_1e-10_m3_C": {"r²SCAN": {"equal_mean_free_paths": -3.24, "equal_relaxation_times": -5.09}}, "largest_change_of_a_component_with_finer_meshes_and_sheets_in_r²SCAN": {"equal_mean_free_paths": {"1e-10_m3_C": 0.003, "percent_of_the_largest_component": 0.1}, "equal_relaxation_times": {"1e-10_m3_C": 0.009, "percent_of_the_largest_component": 0.2}}}, "copper_calculated_likewise": {"Hall_coefficient_at_295_K_1e-10_m3_C": {"with_the_phonons'_scattering": {"r²SCAN": -0.399, "PBEsol": -0.389, "RPBE": -0.477}, "equal_mean_free_paths": {"r²SCAN": -0.357, "PBEsol": -0.358, "LAK": -0.35, "HSE06": -0.375}, "equal_relaxation_times": {"r²SCAN": -0.452, "PBEsol": -0.453, "LAK": -0.444, "HSE06": -0.472}}, "transverse_magnetoresistance_at_100_T_nm_percent": {"r²SCAN": 0.027, "PBEsol": 0.027, "LAK": 0.027, "HSE06": 0.028}}, "structure_in_r²SCAN": {"conventional_cell": {"lengths_A": [8.9924, 8.9924, 8.9924], "angles_deg": [90.0, 90.0, 90.0]}, "primitive_vectors_A": [[-4.4962, 4.4962, 4.4962], [4.4962, -4.4962, 4.4962], [4.4962, 4.4962, -4.4962]], "fractional_sites": [["La", 0.1065, 0.1065, 0.1065], ["La", 0.5, 0.0, 0.3935], ["La", 0.0, 0.3935, 0.5], ["La", 0.3935, 0.5, 0.0], ["La", 0.6065, 0.6065, 0.6065], ["La", 0.5, 0.0, 0.8935], ["La", 0.8935, 0.5, 0.0], ["La", 0.0, 0.8935, 0.5], ["Rh", 0.25, 0.625, 0.375], ["Rh", 0.75, 0.875, 0.125], ["Rh", 0.375, 0.25, 0.625], ["Rh", 0.125, 0.75, 0.875], ["Rh", 0.625, 0.375, 0.25], ["Rh", 0.875, 0.125, 0.75]]}, "notes_on_the_results": {"doubts": ["In HSE06 the program warned of a possible lower state, with a gap or unpaired spins, though true metals can get that warning too. None was searched for.", "In r²SCAN its bands' parts of the mean Hall coefficient for equal paths nearly cancel, so unequal scattering could change even its sign.", "In LAK, HSE06 and r²SCAN with spin–orbit coupling the Hall tensor's terms change sharply with energy, which our row of energies may not resolve, so at 295 K it may be 10% off or more."]}, "run_times": ["r²SCAN relaxation of the crystal, with a search for lower electronic states, in our DFT code (14 atoms): 188 s on 32 vCPUs (Intel Xeon).", "r²SCAN Fermi sheets at 295 K, with their orbits in a magnetic field, in our DFT code, in which at least one calculation stopped for want of memory: 469 s on 16 vCPUs (Intel Xeon).", "r²SCAN Fermi sheets at 295 K, with their orbits in a magnetic field, in our DFT code (14 atoms): 115 s on 16 vCPUs (AMD EPYC).", "r²SCAN Fermi sheets at 0 K, with their orbits in a magnetic field, in our DFT code, 2 runs (14 atoms): 54 to 226 s each on 16 vCPUs (AMD EPYC, Intel Xeon).", "PBEsol Fermi sheets at 295 K, with their orbits in a magnetic field, in our DFT code, in which at least one calculation stopped for want of memory: 342 s on 16 vCPUs (Intel Xeon).", "PBEsol Fermi sheets at 295 K, with their orbits in a magnetic field, in our DFT code (14 atoms): 143 s on 16 vCPUs (Intel Xeon).", "LAK Fermi sheets at 295 K, with their orbits in a magnetic field, in our DFT code, in which at least one calculation stopped for want of memory: 322 s on 16 vCPUs (Intel Xeon).", "LAK Fermi sheets at 295 K, with their orbits in a magnetic field, in our DFT code (14 atoms): 71 s on 16 vCPUs (AMD EPYC).", "HSE06 Fermi sheets at 295 K, with their orbits in a magnetic field, in our DFT code, in which at least one calculation stopped for want of memory: 375 s on 16 vCPUs (Intel Xeon).", "HSE06 Fermi sheets at 295 K, with their orbits in a magnetic field, in our DFT code (14 atoms): 153 s on 16 vCPUs (Intel Xeon).", "r²SCAN with spin–orbit coupling Fermi sheets at 295 K, with their orbits in a magnetic field, in our DFT code, in which at least one calculation stopped for want of memory: 1,293 s on 16 vCPUs (Intel Xeon).", "r²SCAN with spin–orbit coupling Fermi sheets at 295 K, with their orbits in a magnetic field, in our DFT code (14 atoms): 469 s on 16 vCPUs (Intel Xeon).", "r²SCAN Fermi sheets at 295 K, for the sum over their triangles, in our DFT code (14 atoms): 1,506 s on 16 vCPUs (Intel Xeon).", "PBEsol Fermi sheets at 295 K, for the sum over their triangles, in our DFT code (14 atoms): 995 s on 16 vCPUs (Intel Xeon).", "LAK Fermi sheets at 295 K, for the sum over their triangles, in our DFT code (14 atoms): 2,420 s on 16 vCPUs (Intel Xeon).", "HSE06 Fermi sheets at 295 K, for the sum over their triangles, in our DFT code (14 atoms): 1,908 s on 16 vCPUs (AMD EPYC).", "r²SCAN with spin–orbit coupling Fermi sheets at 295 K, for the sum over their triangles, in our DFT code, in which at least one calculation stopped for want of memory: 1,100 s on 16 vCPUs (Intel Xeon).", "r²SCAN with spin–orbit coupling Fermi sheets at 295 K, for the sum over their triangles, in our DFT code (14 atoms): 6,106 s on 32 vCPUs (Intel Xeon)."]}